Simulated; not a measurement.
{"formula": "Sr2ZnP2", "space_group": "Cmc2_1", "property": "refractive index and optical absorption", "method": {"name": "r²SCAN+rVV10 by independent particles, moved to HSE06's gap, without excitons, local fields, phonons or spin–orbit coupling", "program": "dft", "known_error": "In our tests on 54 crystals with direct gaps over 1.2 eV, it missed the refractive index measured below the gap by 3% on average, while Abbe numbers were about a quarter too high, and absorption near the edge was often only half the measured."}, "notes": ["The onsets share the error of HSE06's gap. In our tests on 150 semiconductors to which it gave 1 to 4 eV, HSE06 missed the measured gap by 0.3 eV on average, and was up to about 1 eV too narrow in ionic ones.", "The remaining notes are on the crystal's structure and ground state.", "The gap in r²SCAN+rVV10 is typically 20 to 30% too narrow, by our tests."], "caution": "Some of these results are doubtful; see the notes after them.", "structure": {"cell": {"a": 4.197, "b": 16.093, "c": 7.395}, "sites": [["Sr", "4a", 0, 0.0348, 0], ["Sr", "4a", 0, 0.2064, 0.3281], ["Zn", "4a", 0, 0.4054, 0.1412], ["P", "4a", 0, 0.165, 0.7215], ["P", "4a", 0, 0.4385, 0.7982]], "relaxed_in": "r²SCAN+rVV10", "starting_structure": "a calculated one from the Alexandria database"}, "values": {"refractive_index_at_long_wavelengths": 2.86, "electronic_permittivity": 8.18, "refractive_index_at_589_nm": 3.33, "refractive_index_at_589_nm_by_polarisation": {"along a": 3.31, "along b": 3.32, "along c": 3.38}, "birefringence_at_long_wavelengths": 0.029, "birefringence_at_589_nm": 0.067, "abbe_number": null, "onset_of_direct_absorption_at_1_per_μm_eV": 1.83, "onset_above_band_gap_eV": 0.28, "onset_of_direct_absorption_at_10_per_μm_eV": 2.61, "direct_absorption_at_589_nm_per_μm": 4.1, "efficiency_of_an_ideal_solar_cell_0.5_μm_thick_by_direct_absorption_percent": 22.3}, "ground_state": {"method": "r²SCAN+rVV10", "program": "dft", "energy_above_hull_meV_per_atom": 0, "magnetic_order": "none"}, "notes_on_the_results": {"notes": ["Every transition is moved up by 0.40 eV, which makes the least direct gap 1.58 eV, as in HSE06. The band gap in HSE06 is 1.54 eV, and without phonons nothing is absorbed between the two.", "The transition across r²SCAN+rVV10's least direct gap, at Γ, is weak: its Kane energy 2|p|²/m is 0.29 eV, as a mean over polarisations (0.88 along a, 0.00 along b and 0.00 along c). The first transition at that point whose mean Kane energy is 1 eV or more lies 0.20 eV higher.", "Some polarisation reaches 1 per μm at 1.79 eV, and at 1.88 eV all of them do, a spread of 0.10 eV. By axis, it is first reached at 1.88 eV along a, 1.79 eV along b and 1.86 eV along c.", "Up to 9 eV, the mean ε₂, smoothed, has peaks of 12 at 3.5 eV and 13 at 4.4 eV.", "Light of 589 nm lies above the direct gap, so the index there is the real part of a complex one, which we haven't tested and which can change fast with the wavelength. The mean index rises by 0.3009 from 656 to 486 nm, for an Abbe number of 7.8, which doesn't count, since the crystal absorbs at or near those wavelengths.", "Sunlight (AM1.5G) offers 27.6 mA/cm² above the band gap of 1.54 eV, of which a film 500 nm thick on a mirror, with no reflection at its front, absorbs 19.7. With only the radiative loss of a perfect absorber with that gap, a film's efficiency would be 22.3%."]}, "run_times": {"this_property": ["HSE06 single point (10 atoms, 80 k-points): 20 s on 16 vCPUs (AMD EPYC).", "r²SCAN+rVV10 single point with independent-particle optics, 2 runs (10 atoms, 80 k-points): 27 s (1 k-point for the optics, 36 empty bands) and 2.1 min (66 empty bands) on 4 vCPUs (AMD EPYC).", "Together these used 16 vCPU-minutes."]}}